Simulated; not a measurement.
{"formula": "Nb5As3", "space_group": "Pnma", "property": "Bader charges", "method": {"name": "r²SCAN, with Bader's analysis of the density", "program": "our DFT code", "known_error": "In our tests on over 100 crystals, our DFT code's and VASP's mean charges of an element differed by 0.01 e in the median, and by about 0.3 e at most, in perchlorates, where our DFT code's match a calculation with all the electrons."}, "notes": ["Sites are numbered by element in the order of the structure's list, and are given only where an element's atoms differ by 0.05 e or more.", "A Bader charge is not an oxidation state: in a salt it's usually smaller, and in an alloy it also counts how the atoms share the space.", "Our own script averages the atoms' charges, and gives any maximum of the density on a bond between two like atoms of a non-metal or metalloid to those atoms.", "Electrons between the atoms, as in an electride, count as an atom's unless the density has a maximum there."], "caution": "The crystal's structure or ground state is in some doubt; see the notes after the results.", "values": {"mean_charges_e": {"Nb": 0.83, "As": -1.38}, "charges_of_unlike_sites_e": {"Nb1": 0.87, "Nb2": 0.89, "Nb3": 0.65, "Nb4": 0.88, "Nb5": 0.63, "Nb6": 0.95, "Nb7": 0.87, "Nb8": 0.86, "Nb9": 0.83, "Nb10": 0.87, "As1": -1.5, "As2": -1.35, "As3": -1.32, "As4": -1.38, "As5": -1.46, "As6": -1.28}, "mean_basin_volumes_Å3": {"Nb": 15.6, "As": 19.6}}, "structure": {"cell": {"a": 26.176, "b": 3.531, "c": 11.822}, "sites": [["Nb", "4c", 0.0015, 0.25, 0.1049], ["Nb", "4c", 0.0325, 0.25, 0.4164], ["Nb", "4c", 0.0462, 0.25, 0.6967], ["Nb", "4c", 0.1512, 0.25, 0.5542], ["Nb", "4c", 0.1767, 0.25, 0.9601], ["Nb", "4c", 0.2392, 0.25, 0.3439], ["Nb", "4c", 0.2756, 0.25, 0.6177], ["Nb", "4c", 0.3633, 0.25, 0.8525], ["Nb", "4c", 0.3766, 0.25, 0.2886], ["Nb", "4c", 0.3974, 0.25, 0.5671], ["As", "4c", 0.0726, 0.25, 0.9193], ["As", "4c", 0.1571, 0.25, 0.1918], ["As", "4c", 0.1976, 0.25, 0.7457], ["As", "4c", 0.2796, 0.25, 0.0019], ["As", "4c", 0.4236, 0.25, 0.0513], ["As", "4c", 0.4511, 0.25, 0.7487]], "relaxed_in": "r²SCAN", "starting_structure": "a measured one from the Crystallography Open Database"}, "ground_state": {"method": "r²SCAN", "program": "our DFT code", "energy_above_hull_meV_per_atom": 4, "magnetic_order": "none"}, "notes_on_the_results": {"notes": ["The remaining notes are on the crystal's structure and ground state.", "Learned potentials relaxed some other structures of this formula and put them higher, and DFT didn't calculate them, so one may still be lower."]}, "run_times": {"this_property": ["Our DFT code, r²SCAN single point with Bader charges (64 atoms, 84 k-points): 4.3 min on 16 vCPUs (Intel Xeon)."]}}